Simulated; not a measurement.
{"formula": "Ca2CoIr3", "space_group": "R-3m", "property": "Bader charges", "method": {"name": "r²SCAN, with Bader's analysis of the density", "program": "our DFT code", "known_error": "In our tests on over 100 crystals, our DFT code's and VASP's mean charges of an element differed by 0.01 e in the median, and by about 0.3 e at most, in perchlorates, where our DFT code's match a calculation with all the electrons."}, "notes": ["A Bader charge is not an oxidation state: in a salt it's usually smaller, and in an alloy it also counts how the atoms share the space.", "Our own script averages the atoms' charges, and gives any maximum of the density on a bond between two like atoms of a non-metal or metalloid to those atoms.", "Electrons between the atoms, as in an electride, count as an atom's unless the density has a maximum there.", "The values leave out spin–orbit coupling.", "The remaining notes are on the crystal's structure and ground state.", "r²SCAN puts the magnetic metals Cr, Fe and Co too low in energy beside many of their compounds, so one that has been made can seem unstable, most of all where that element is among its competing phases.", "r²SCAN can give a metal moments that are too large, or that the real one lacks, and can choose the wrong order."], "structure": {"cell": {"a": 5.343, "c": 12.512}, "sites": [["Ca", "6c", 0, 0, 0.3757], ["Co", "3a", 0, 0, 0], ["Ir", "9d", 0.5, 0, 0.5]], "relaxed_in": "r²SCAN", "starting_structure": "a calculated one from the Alexandria database"}, "values": {"mean_charges_e": {"Ca": 1.35, "Co": 0.09, "Ir": -0.93}, "mean_basin_volumes_Å3": {"Ca": 12.1, "Co": 13.6, "Ir": 21.8}}, "ground_state": {"method": "r²SCAN", "program": "our DFT code", "energy_above_hull_meV_per_atom": 23, "magnetic_order": "ferromagnetic"}, "run_times": {"this_property": ["Our DFT code, r²SCAN single point with Bader charges (6 atoms, 1,024 k-points, spin-polarised): 71 s on 4 vCPUs (AMD EPYC)."]}}